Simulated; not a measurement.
{"formula": "In4Sn2Bi5", "space_group": "C2/m", "property": "electric field gradients and quadrupole couplings", "method": {"name": "r²SCAN+rVV10", "program": "dft", "known_error": "In our tests on 74 crystals, 83 quadrupole couplings of various elements lay typically 10% from the measured ones, and within 25% four times in five, though small ones can be far off."}, "notes": ["The gradients are for atoms at rest. Vzz is the tensor's principal value of largest size. A coupling is the size of eQVzz/h, for the isotope's tabulated quadrupole moment Q (Stone, IAEA, INDC(NDS)-0833, 2021, and for Bi arXiv:2503.19488). A site's number counts its element's sites in the structure's order. The gradients are calculated with harder PAW data than usual, which can change the gradients at elements other than Bi by about a tenth.", "Spin–orbit coupling is left out, which can move the gradients at and beside In, Sn and Bi. In our tests it moved some heavy elements' by next to nothing, and Bi's in Bi₂Se₃ by over half."], "caution": "Some of these results are doubtful; see the notes after them.", "structure": {"cell": {"a": 9.415, "b": 8.496, "c": 8.909, "beta": 107}, "sites": [["In", "4i", 0.258, 0, 0.3777], ["In", "4i", 0.3437, 0, 0.06], ["Sn", "4i", 0.2958, 0, 0.7215], ["Bi", "2a", 0, 0, 0], ["Bi", "8j", -0.0233, 0.2345, 0.2922]], "relaxed_in": "r²SCAN+rVV10", "starting_structure": "a calculated one from the Alexandria database"}, "values": {"sites": {"In1": {"Vzz_1e21_V_per_m2": -6.29, "asymmetry": 0.03, "isotope": "115In", "quadrupole_coupling_size_MHz": 117, "highest_NQR_line_MHz": 19.6}, "In2": {"Vzz_1e21_V_per_m2": -7.93, "asymmetry": 0.18, "isotope": "115In", "quadrupole_coupling_size_MHz": 148, "highest_NQR_line_MHz": 24.6}, "Sn": {"Vzz_1e21_V_per_m2": -10.1, "asymmetry": 0.27}, "Bi1": {"Vzz_1e21_V_per_m2": -28.9, "asymmetry": 0.58, "Vzz_axis": "towards a neighbouring In", "isotope": "209Bi", "quadrupole_coupling_size_MHz": 295, "highest_NQR_line_MHz": 47.9}, "Bi2": {"Vzz_1e21_V_per_m2": 17.2, "asymmetry": 0.87, "Vzz_axis": "towards a neighbouring Bi", "isotope": "209Bi", "quadrupole_coupling_size_MHz": 176, "highest_NQR_line_MHz": 27.4}}}, "ground_state": {"method": "r²SCAN+rVV10", "program": "dft", "energy_above_hull_meV_per_atom": 101, "magnetic_order": "none"}, "notes_on_the_results": {"notes": ["At Bi2, a coarser mesh of k-points changes the gradient by 6%.", "By Löwdin's projections, Bi1's p orbital along the axis of Vzz holds 1.08 electrons, and the two across it 0.99 each on average; Bi2's p orbital along the axis of Vzz holds 1.02 electrons, and the two across it 1.06 each on average. These counts move charge from anions to cations, so they compare only between sites with like neighbours, and to about 0.03 electron. In our tests an imbalance of under 0.2 electron followed the gradient poorly.", "At In1, In2 and Sn, a coarser mesh of k-points may change the gradient by up to a quarter, or by 0.04 × 10²¹ V/m² where it is small.", "Where the asymmetry is near 1, Vzz's sign and axis say little.", "The remaining notes are on the crystal's structure and ground state.", "The crystal's relaxation moved far from the starting structure."]}, "run_times": {"this_property": ["r²SCAN+rVV10 single point with electric field gradients, 2 runs (11 atoms, 800 eV cutoff): 43 s (600 k-points) and 79 s (300 k-points) on 16 vCPUs.", "r²SCAN+rVV10 single point (11 atoms, 300 k-points): 12 s on 16 vCPUs (AMD EPYC).", "Together these used 36 vCPU-minutes."]}}